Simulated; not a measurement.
{"formula": "Hf2(AsO4)2(SO4)", "space_group": "Cc", "property": "dielectric response", "method": {"name": "r²SCAN perturbation theory, at 0 K", "program": "dft"}, "notes": ["The indices and the reflectance, at normal incidence, hold well below the gap and above the vibrations, and the polarisability is by Clausius and Mossotti's relation. A single permittivity is a mean over directions, and the single index and the reflectance follow from the mean electronic permittivity. The principal indices are listed lowest first, and the birefringence is their spread.", "Tensors have x along a and y in the plane of a and b, and a Born tensor is that of the atom at its site's listed position, with a row for each direction of the field. An element's sites are numbered in the structure's order.", "The listed frequencies are harmonic, at Γ and transverse, with each degenerate set given once, and a negative one is imaginary. Stability away from Γ wasn't calculated.", "The values leave out spin–orbit coupling.", "The remaining notes are on the crystal's structure and ground state.", "The gap in r²SCAN is typically 20 to 30% too narrow, by our tests."], "caution": "Some of these results are doubtful; see the notes after them.", "values": {"static_permittivity": null, "electronic_permittivity": 2.78, "ionic_permittivity": null, "refractive_index": 1.67, "principal_refractive_indices": [1.65, 1.677, 1.677], "birefringence": 0.027, "reflectance_below_the_gap": 0.063, "electronic_polarisability_Å3_per_formula_unit": 24.6, "static_permittivity_tensor": null, "electronic_permittivity_tensor": [[2.81, 0, -0.02], [0, 2.81, 0], [-0.02, 0, 2.73]], "born_charges_e": [{"site": "Hf1", "mean": 5.68, "tensor": [[5.54, -0.47, -0.52], [-0.09, 5.89, -0.23], [-0.18, -0.16, 5.59]]}, {"site": "Hf2", "mean": 5.56, "tensor": [[5.79, 0.09, 0.01], [-0.46, 5.46, -0.21], [0.37, 0.11, 5.43]]}, {"site": "As1", "mean": 4.13, "tensor": [[3.98, 0.01, -0.42], [-0.06, 4.45, 0.1], [-1.1, -0.05, 3.95]]}, {"site": "As2", "mean": 4.19, "tensor": [[4.44, -0.01, 0.32], [0.55, 4.11, -0.24], [0.3, -1.02, 4.01]]}, {"site": "S", "mean": 4.37, "tensor": [[4.62, 0.01, 0.4], [0.37, 4.39, -0.4], [0.42, -0.9, 4.1]]}, {"site": "O1", "mean": -2.0, "tensor": [[-1.07, 0.03, 0.05], [0, -2.58, 1.33], [0.1, 1.31, -2.34]]}, {"site": "O2", "mean": -2.11, "tensor": [[-2.66, 1.18, 0.96], [1.31, -2.03, -0.72], [1.18, -0.72, -1.64]]}, {"site": "O3", "mean": -2.02, "tensor": [[-2.18, 0.64, -1.13], [0.81, -1.55, 0.72], [-1.15, 0.54, -2.35]]}, {"site": "O4", "mean": -1.76, "tensor": [[-1.79, -0.55, -1.1], [-0.55, -1.3, -0.64], [-0.91, -0.53, -2.19]]}, {"site": "O5", "mean": -2.07, "tensor": [[-2.58, -1.2, 0.99], [-1.16, -1.95, 0.67], [1.16, 0.76, -1.68]]}, {"site": "O6", "mean": -1.97, "tensor": [[-1.06, 0, 0.09], [0.04, -2.49, -1.25], [0.17, -1.33, -2.35]]}, {"site": "O7", "mean": -1.74, "tensor": [[-1.95, -0.41, 1.09], [-0.53, -1.18, 0.63], [0.93, 0.51, -2.08]]}, {"site": "O8", "mean": -1.94, "tensor": [[-1.02, 0.37, 0.06], [0.47, -3.48, -0.94], [0.07, -1.23, -1.32]]}, {"site": "O9", "mean": -1.98, "tensor": [[-3.22, 0.95, -1.0], [0.9, -1.33, 0.43], [-1.23, 0.6, -1.4]]}, {"site": "O10", "mean": -2.16, "tensor": [[-3.45, 0.89, -1.16], [0.72, -1.37, 0.37], [-1.25, 0.53, -1.66]]}, {"site": "O11", "mean": -2.14, "tensor": [[-1.16, 0.44, 0.15], [0.4, -3.56, -1.21], [0.09, -1.34, -1.7]]}, {"site": "O12", "mean": -2.03, "tensor": [[-2.24, -0.69, 1.21], [-0.62, -1.48, 0.71], [1.05, 0.81, -2.37]]}], "infrared_active_frequencies_cm-1": [-21, 41, 49, 71, 84, 86, 91, 92, 96, 99, 101, 105, 111, 114, 118, 118, 124, 127, 138, 154, 158, 160, 166, 169, 172, 188, 193, 194, 198, 199, 207, 211, 214, 224, 225, 243, 248, 248, 251, 261, 272, 278, 284, 293, 307, 309, 320, 328, 336, 341, 346, 353, 359, 360, 379, 384, 389, 400, 406, 406, 411, 432, 435, 440, 441, 454, 464, 481, 492, 596, 598, 604, 605, 644, 648, 846, 856, 856, 860, 862, 869, 871, 881, 885, 965, 967, 970, 979, 987, 990, 1011, 1071, 1079, 1087, 1120, 1130, 1168, 1175, 1204], "permittivity_that_each_adds": null, "other_optical_frequencies_cm-1": [], "highest_polar_longitudinal_frequency_cm-1": 1227}, "structure": {"cell": {"a": 15.705, "b": 9.029, "c": 9.437, "beta": 124.31}, "sites": [["Hf", "4a", 0, 0.2501, 0], ["Hf", "4a", 0.2172, 0.2498, 0.6451], ["As", "4a", 0.1126, 0.037, 0.8248], ["As", "4a", 0.4696, 0.1077, 0.8232], ["S", "4a", 0.248, 0.3883, 0.3173], ["O", "4a", 0.039, 0.0668, 0.1501], ["O", "4a", 0.0359, 0.1429, 0.8518], ["O", "4a", 0.0721, 0.3274, 0.5059], ["O", "4a", 0.1608, 0.3192, 0.1597], ["O", "4a", 0.1929, 0.1435, 0.8051], ["O", "4a", 0.1862, 0.072, 0.4962], ["O", "4a", 0.2365, 0.3737, 0.4604], ["O", "4a", 0.2557, 0.4541, 0.7874], ["O", "4a", 0.3435, 0.3135, 0.3593], ["O", "4a", 0.369, 0.2072, 0.7838], ["O", "4a", 0.4558, 0.0724, 0.3436], ["O", "4a", 0.4836, 0.1273, 0.6616]], "relaxed_in": "r²SCAN", "starting_structure": "a guess, made by putting other elements into another crystal's structure, and relaxing or resizing it with learned potentials"}, "ground_state": {"method": "r²SCAN", "program": "dft", "energy_above_hull_meV_per_atom": 0, "magnetic_order": "none"}, "notes_on_the_results": {"notes": ["The static permittivity is too unsure to count as a result. A polar vibration, at 21i cm⁻¹, is too near zero to tell whether the crystal would distort, since for such a vibration a real frequency under 30 cm⁻¹ can't be told from an imaginary one. From the electrons and the real vibrations alone, the static permittivity would be 8.25 along b, and from 8.04 to 8.48 in the plane of a and c, with a mean of 8.26.", "The lowest optical vibration's kinetic energy is 87% O, and the highest one's 62% O and 37% S.", "By site, the lowest vibration's kinetic energy is 14% O1, 11% O6, 11% O12 and 11% O2."], "on_the_method": {"known_error": "In our tests against measurements, in r²SCAN, electronic permittivities under 5, in transition metals' compounds, were typically 10% off (4 crystals)."}}, "run_times": {"this_property": ["r²SCAN DFPT Γ-point phonons, permittivity and Born charges with their ground state (34 atoms, 16 k-points, further k-points of its own for the field's response): 3.6 min on 16 vCPUs (Intel Xeon)."]}}